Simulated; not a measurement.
{"formula": "BaZn(CO3)2", "space_group": "R-3", "property": "Seebeck coefficient against doping and temperature", "of": {"carriers": "holes"}, "method": {"name": "Boltzmann equation at a constant relaxation time, on HSE06's bands with spin–orbit coupling, as our own script fitted them to its levels and r²SCAN's", "program": "The DFT code and BoltzTraP2 26.3.1", "known_error": "In our only tests with gaps over 1 eV in r²SCAN, on three oxides and TiCoSb, whose gaps reach 2.2 eV, it fell short of all 14 measured coefficients, typically by a third."}, "notes": ["BoltzTraP2 interpolated the bands from 114 k-points that symmetry leaves distinct, and misses further points near the edges by about 1 meV.", "Each mass is that of one parabolic band with as many holes and the same conductivity or Seebeck coefficient.", "The values without an axis are for grains of all orientations side by side.", "While one sign of carrier conducts, the coefficient depends on how the relaxation time changes with energy, and not on its length. The second set of values has scattering in proportion to the density of states, which in doped crystals missed measurements by more, nearly always falling short, and sometimes had the wrong sign.", "Doping only moves the Fermi level in the static crystal's bands, which is crude at 10²¹ per cm³. Phonon drag and polarons are left out, and whether the crystal can be so doped or so heated isn't calculated.", "The remaining notes are on the crystal's structure and ground state.", "The gap in r²SCAN is typically 20 to 30% too narrow, by our tests."], "caution": "Some of these results are doubtful; see the notes after them.", "values": {"net_doping_per_cm3": [1e+18, 1e+19, 1e+20, 1e+21], "seebeck_coefficient_microvolt_per_K": {"300 K": [838, 640, 442, 245], "600 K": [887, 689, 490, 291], "900 K": [906, 708, 509, 310]}, "seebeck_coefficient_with_scattering_by_density_of_states_microvolt_per_K": {"300 K": [784, 586, 390, 209], "600 K": [887, 689, 492, 296], "900 K": [928, 731, 533, 336]}, "seebeck_coefficient_by_axis_microvolt_per_K": {"a": {"300 K": [835, 636, 438, 241], "600 K": [886, 687, 489, 290], "900 K": [904, 706, 508, 309]}, "c": {"300 K": [860, 662, 463, 265], "600 K": [896, 697, 499, 299], "900 K": [911, 714, 515, 316]}}, "conductivity_over_relaxation_time_1e18_per_ohm_m_s": {"300 K": [0.0029, 0.029, 0.29, 2.7], "600 K": [0.0021, 0.021, 0.21, 2.0], "900 K": [0.0017, 0.017, 0.17, 1.7]}, "conductivity_over_relaxation_time_by_axis_1e18_per_ohm_m_s": {"a": {"300 K": [0.0037, 0.037, 0.37, 3.5], "600 K": [0.0026, 0.026, 0.26, 2.6], "900 K": [0.0021, 0.021, 0.21, 2.1]}, "c": {"300 K": [0.0012, 0.012, 0.12, 1.2], "600 K": [0.00097, 0.0097, 0.097, 0.95], "900 K": [0.00081, 0.0081, 0.081, 0.8]}}, "fermi_level_below_the_valence_band_top_eV": {"300 K": [-0.19, -0.13, -0.07, -0.01], "600 K": [-0.44, -0.32, -0.2, -0.07], "900 K": [-0.69, -0.51, -0.33, -0.15]}, "conductivity_mass_in_electron_masses": {"300 K": [9.8, 9.8, 9.9, 10], "600 K": [14, 14, 14, 14], "900 K": [17, 17, 17, 17]}, "seebeck_mass_in_electron_masses": {"300 K": [14, 14, 14, 14], "600 K": [11, 11, 11, 10], "900 K": [8.1, 8.1, 8.1, 7.9]}, "highest_power_factor_over_relaxation_time_1e10_W_per_m_K2_s": {"300 K": 16, "600 K": 17, "900 K": 16}, "doping_at_that_power_factor_per_cm3": {"300 K": 1e+21, "600 K": 1e+21, "900 K": 1e+21}, "seebeck_coefficient_at_that_power_factor_microvolt_per_K": {"300 K": 245, "600 K": 291, "900 K": 310}, "gap_of_these_bands_eV": 5.86}, "structure": {"cell": {"a": 5.015, "c": 17.078}, "sites": [["Ba", "3a", 0, 0, 0], ["Zn", "3b", 0, 0, 0.5], ["C", "6c", 0, 0, 0.2378], ["O", "18f", 0.0442, 0.4673, 0.9069]], "relaxed_in": "r²SCAN", "starting_structure": "a calculated one, made by putting other elements into a structure from the Materials Project or the Crystallography Open Database and relaxing it with the learned potential PET-OMat"}, "ground_state": {"method": "r²SCAN", "program": "dft", "energy_above_hull_meV_per_atom": 25, "magnetic_order": "none"}, "notes_on_the_results": {"notes": ["The holes are so heavy that they may hop rather than move in bands, which the calculation assumes.", "The bands are r²SCAN's, corrected by a fit to HSE06's own levels at 53 k-points. Near the edges the fit misses a point that is left out of it by about 2 meV, on average.", "The bands have a gap of 5.86 eV, against a gap of 4.55 eV in r²SCAN with spin–orbit coupling.", "Within 0.3 eV of their top, the valence bands have maxima at the zone-boundary point k = (0, 0, 1.5) (one valley) and at a point near k = (0.24, −0.13, 1.48) (one valley, 0.11 eV lower). Here k is in the reciprocal axes of the conventional cell. Valleys with a barrier of under 15 meV between them count as one.", "The highest power factor is sought among the dopings of 10¹⁷ to 10²¹ per cm³ that give the coefficient the carriers' own sign, and leave the Fermi level within 0.5 eV of the gap. At 300, 600 and 900 K it is still rising at one of those limits."]}, "run_times": {"this_property": ["r²SCAN+SOC single point with band energies, 4 runs (10 atoms, 81 k-points): from 4 s (bands at 10 k-points) to 13 s (bands at 107 k-points) on 16 vCPUs, summing to 36 s.", "Gaussian-process model of a hybrid's correction to the bands, 3 runs: 2 s each on 4 vCPUs (AMD EPYC), summing to 6 s.", "HSE06+SOC single point with band energies, 2 runs (10 atoms, 50 k-points, light settings): 60 s (bands at 24 k-points) and 86 s (bands at 19 k-points) on 16 vCPUs.", "BoltzTraP2, band interpolation and Boltzmann transport (10 atoms, 8 bands, 114 irreducible k-points): 8 s on 4 vCPUs (AMD EPYC).", "BoltzTraP2, band interpolation and search for valleys (10 atoms, 8 bands, 114 irreducible k-points): 4 s on 4 vCPUs (AMD EPYC).", "Together these used 50 vCPU-minutes."]}}